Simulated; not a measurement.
{"formula": "V3FeRh2", "space_group": "Cmmm", "property": "plasma frequency and Fermi velocity", "method": {"name": "r²SCAN", "program": "The DFT code and BoltzTraP2 26.3.1", "known_error": "In our tests on 28 metals, its plasma frequencies missed the measured ones by 13% in the median and were mostly too high, most of all in the magnets Fe and FeSn, at 1.7 and 2.6 times the measured."}, "notes": ["BoltzTraP2 interpolated the bands from 16010 irreducible k-points. The sums over the Fermi surface are at 300 K, without spin–orbit coupling. The plasma frequency is Drude's, unscreened. All electrons are taken to have one mean free path λ, which isn't calculated. Correlations that make electrons heavier are left out.", "These are the figures of the magnetic order that is given, and can change much with that order.", "The remaining notes are on the crystal's structure and ground state.", "r²SCAN puts the magnetic metals Cr, Fe and Co too low in energy beside many of their compounds, so one that has been made can seem unstable, most of all where that element is among its competing phases.", "r²SCAN can give a metal moments that are too large, or that the real one lacks, and can choose the wrong order."], "values": {"plasma_frequency_eV": 3.01, "rms_fermi_velocity_1e5_m_per_s": 2.22, "resistivity_times_mean_free_path_1e-16_ohm_m2": 13.7, "lowest_plasma_frequency_eV": 2.31, "highest_plasma_frequency_eV": 3.72, "resistivity_times_mean_free_path_along_best_axis_1e-16_ohm_m2": 9.07, "resistivity_times_mean_free_path_along_worst_axis_1e-16_ohm_m2": 24.7}, "structure": {"cell": {"a": 3.932, "b": 11.825, "c": 6.902}, "sites": [["V", "4k", 0, 0, 0.2487], ["V", "8n", 0, 0.3303, 0.2409], ["Fe", "4i", 0, 0.1649, 0], ["Rh", "2b", 0.5, 0, 0], ["Rh", "2c", 0.5, 0, 0.5], ["Rh", "4j", 0, 0.167, 0.5]], "relaxed_in": "r²SCAN", "starting_structure": "a calculated one from the Alexandria database"}, "ground_state": {"method": "r²SCAN", "program": "dft", "energy_above_hull_meV_per_atom": 136, "magnetic_order": "antiferromagnetic"}, "notes_on_the_results": {"notes": ["The plasma frequency is 3.72 eV along a, 2.82 along b and 2.31 along c, with a root mean square of 3.01. On their own k-mesh, these sums have 0.94 states per eV and atom at the Fermi level.", "The resistivity times λ is 9.07 × 10⁻¹⁶ Ω m² along a, 14.7 along b and 24.7 along c, with a harmonic mean of 13.7."]}, "run_times": {"this_property": ["r²SCAN single point with band energies, 115 runs (24 atoms, 324 k-points, spin-polarised): from 44 s (bands at 54 k-points) to 9.1 min (bands at 254 k-points) on 16 vCPUs, summing to 4.9 h.", "BoltzTraP2, band interpolation and Boltzmann transport, 5 runs (24 atoms, 40 bands): from 5 s (54 irreducible k-points) to 34 s (2,085 irreducible k-points) on 4 vCPUs (Intel Xeon), summing to 60 s.", "BoltzTraP2, band interpolation and Boltzmann transport, 2 runs (24 atoms, 40 bands): 2.3 min (5,607 irreducible k-points) and 21 min (16,010 irreducible k-points) on 32 vCPUs.", "Together these used 92 vCPU-hours."]}}